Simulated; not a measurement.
{"formula": "NaBi2Cl7", "space_group": "P-1", "property": "refractive index and optical absorption", "method": {"name": "r²SCAN+rVV10 by independent particles, moved to HSE06's gap, without excitons, local fields, phonons or spin–orbit coupling", "program": "dft", "known_error": "In our tests on 54 crystals with direct gaps over 1.2 eV, it missed the refractive index measured below the gap by 3% on average, while Abbe numbers were about a quarter too high, and absorption near the edge was often only half the measured."}, "notes": ["If p, d or f levels of Bi form a band edge, spin–orbit coupling mixes them, which can brighten a weak or forbidden transition, though not one that parity forbids, and can shrink the spread between polarisations.", "The onsets share the error of HSE06's gap. In our tests on 56 compounds of Tl, Pb or Bi, HSE06 without spin–orbit coupling missed the measured gap by 0.5 eV on average, and was usually too wide.", "Coordinates of k are in the reciprocal axes of the conventional cell.", "The remaining notes are on the crystal's structure and ground state.", "Without spin–orbit coupling, the gap in r²SCAN+rVV10 of a compound of Pb, Bi or Po can be far wider than the real one, as it is in PbTe and Bi₂Te₃.", "With spin–orbit coupling a gap in r²SCAN+rVV10 is usually too narrow, so it needn't be nearer the real one than the gap without."], "caution": "Some of these results are doubtful; see the notes after them.", "structure": {"cell": {"a": 6.864, "b": 8.478, "c": 10.557, "alpha": 75.06, "beta": 72.52, "gamma": 73.3}, "sites": [["Na", "2i", 0.0751, 0.1409, 0.1037], ["Bi", "2i", 0.3181, 0.6261, 0.1624], ["Bi", "2i", 0.4178, 0.2489, 0.5388], ["Cl", "2i", 0.0899, 0.2585, 0.7971], ["Cl", "2i", 0.1627, 0.3496, 0.3789], ["Cl", "2i", 0.2607, 0.4395, 0.0064], ["Cl", "2i", 0.28, 0.9517, 0.6131], ["Cl", "2i", 0.2999, 0.8706, 0.9571], ["Cl", "2i", 0.2991, 0.8783, 0.287], ["Cl", "2i", 0.3632, 0.5435, 0.6534]], "relaxed_in": "r²SCAN+rVV10", "starting_structure": "a calculated one from the Open Quantum Materials Database"}, "values": {"refractive_index_at_long_wavelengths": 2.04, "electronic_permittivity": 4.15, "refractive_index_at_589_nm": 2.11, "refractive_index_at_589_nm_by_polarisation": {"at 23° from a": 2.1, "at 29° from c": 2.12, "at 3° from b": 2.12}, "birefringence_at_long_wavelengths": 0.025, "birefringence_at_589_nm": 0.029, "abbe_number": 19, "onset_of_direct_absorption_at_1_per_μm_eV": 4.53, "onset_above_band_gap_eV": 0.24, "onset_of_direct_absorption_at_10_per_μm_eV": 4.66, "direct_absorption_at_589_nm_per_μm": 0, "efficiency_of_an_ideal_solar_cell_0.5_μm_thick_by_direct_absorption_percent": 0.0}, "ground_state": {"method": "r²SCAN+rVV10", "program": "dft", "energy_above_hull_meV_per_atom": 26, "magnetic_order": "none"}, "notes_on_the_results": {"notes": ["Every transition is moved up by 0.60 eV, which makes the least direct gap 4.51 eV, as in HSE06. The band gap in HSE06 is 4.28 eV, and without phonons nothing is absorbed between the two.", "The transition across r²SCAN+rVV10's least direct gap, at the zone-boundary point k = (0.5, 0, 0), is weak: its Kane energy 2|p|²/m is 0.36 eV, as a mean over polarisations. The first transition at that point whose mean Kane energy is 1 eV or more lies 0.16 eV higher.", "Some polarisation reaches 1 per μm at 4.51 eV, and at 4.62 eV all of them do, a spread of 0.10 eV. The first polarisation lies at 39° from b and the last at 26° from b, 65° apart.", "Up to 12 eV, the mean ε₂, smoothed by 0.1 eV, has a peak of 9.1 at 6.3 eV.", "Spin–orbit coupling, which is left out, narrows the least direct gap by 0.85 eV, and may move the onsets by as much."]}, "run_times": {"this_property": ["HSE06 single point with band energies (20 atoms, 12 k-points, bands at 6 k-points): 35 s on 16 vCPUs (Intel Xeon).", "r²SCAN+rVV10 single point with independent-particle optics (20 atoms, 36 k-points, 186 bands, k·p interpolation between the k-points): 55 s on 16 vCPUs (Intel Xeon).", "r²SCAN+rVV10 single point with independent-particle optics (20 atoms, 36 k-points, 1 k-point for the optics, 49 empty bands): 22 s on 16 vCPUs (Intel Xeon).", "Together these used 30 vCPU-minutes."]}}